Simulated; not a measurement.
{"formula": "Bi4Se5S", "space_group": "C2/m", "property": "Seebeck coefficient against doping and temperature", "of": {"carriers": "electrons"}, "method": {"name": "Boltzmann equation at a constant relaxation time, on r²SCAN's bands with spin–orbit coupling and without rVV10", "program": "The DFT code and BoltzTraP2 26.3.1", "known_error": "In our tests on six undoped semimetals at 300 K, it had the wrong sign in four, and missed the measured coefficients by 9 to 177 μV/K. In later tests with the DFT code on ScAs and WSi₂, whose bands overlap by over 1 eV, it had the right signs, and missed their small coefficients by up to 7 μV/K. In our tests on 18 doped crystals with gaps under 1 eV in r²SCAN, it missed 76 measured coefficients by 24 μV/K in the median, and nine in ten by under 100. Our checks add no k-points between the lines that a note describes, so a value can occasionally be off by several times what they show, above all where many bands cross near an edge, as in a supercell."}, "notes": ["Each mass is that of one parabolic band with as many electrons and the same conductivity or Seebeck coefficient. Those are of the electrons alone, and count the undoped crystal's own among them.", "The values without an axis are for grains of all orientations side by side. In so low a symmetry the axes are the conductivity's principal ones, which are found anew at each doping and temperature.", "While one sign of carrier conducts, the coefficient depends on how the relaxation time changes with energy, and not on its length. The second set of values has scattering in proportion to the density of states, which in doped crystals missed measurements by more, nearly always falling short, and sometimes had the wrong sign. Among undoped semimetals it had the measured sign in CoSi, NbP, NbAs, TaAs and ScAs, but on r²SCAN's bands not in Fe₂VAl.", "Doping only moves the Fermi level in the static crystal's bands, which is crude at 10²¹ per cm³. Phonon drag and polarons are left out, and whether the crystal can be so doped or so heated isn't calculated.", "The remaining notes are on the crystal's structure and ground state.", "Without spin–orbit coupling, the gap in r²SCAN+rVV10 of a compound of Pb, Bi or Po can be far wider than the real one, as it is in PbTe and Bi₂Te₃.", "With spin–orbit coupling a gap in r²SCAN+rVV10 is usually too narrow, so it needn't be nearer the real one than the gap without."], "caution": "Some of these results are doubtful; see the notes after them.", "structure": {"cell": {"a": 18.18, "b": 4.14, "c": 8.152, "beta": 104.35}, "sites": [["Bi", "4i", 0.1759, 0, 0.591], ["Bi", "4i", 0.485, 0, 0.2377], ["Se", "2a", 0, 0, 0], ["Se", "4i", 0.3333, 0, 0.6702], ["Se", "4i", 0.3331, 0, 0.156], ["S", "2c", 0, 0, 0.5]], "relaxed_in": "r²SCAN+rVV10", "starting_structure": "a calculated one from the Alexandria database"}, "values": {"net_doping_per_cm3": [1e+18, 1e+19, 1e+20, 1e+21], "seebeck_coefficient_microvolt_per_K": {"300 K": [-27, -42, -78, -19], "600 K": [-62, -67, -94, -39], "900 K": [-71, -73, -87, -59]}, "seebeck_coefficient_with_scattering_by_density_of_states_microvolt_per_K": {"300 K": [-59, -54, -28, -2], "600 K": [-74, -72, -60, -5], "900 K": [-81, -80, -72, -11]}, "seebeck_coefficient_by_axis_microvolt_per_K": {"best conducting": {"300 K": [-44, -56, -71, -17], "600 K": [-74, -77, -92, -35], "900 K": [-81, -82, -90, -54]}, "second": {"300 K": [-18, -37, -94, -21], "600 K": [-73, -78, -109, -42], "900 K": [-87, -89, -103, -64]}, "third": {"300 K": [71, 53, -37, -28], "600 K": [115, 107, 23, -61], "900 K": [129, 124, 76, -87]}}, "conductivity_over_relaxation_time_1e18_per_ohm_m_s": {"300 K": [4.2, 4.4, 11, 65], "600 K": [9.8, 10, 14, 65], "900 K": [17, 17, 19, 64]}, "conductivity_over_relaxation_time_by_axis_1e18_per_ohm_m_s": {"best conducting": {"300 K": [7.7, 8.1, 20, 100], "600 K": [17, 17, 24, 100], "900 K": [28, 28, 32, 99]}, "second": {"300 K": [3.9, 4.1, 11, 88], "600 K": [11, 11, 15, 87], "900 K": [20, 20, 23, 86]}, "third": {"300 K": [0.97, 0.94, 1.2, 6.2], "600 K": [1.8, 1.8, 1.6, 6.3], "900 K": [2.9, 2.9, 2.7, 6.6]}}, "undoped_seebeck_coefficient_microvolt_per_K": {"300 K": -25, "600 K": -61, "900 K": -71}, "undoped_seebeck_coefficient_with_scattering_by_density_of_states_microvolt_per_K": {"300 K": -60, "600 K": -74, "900 K": -81}, "undoped_seebeck_coefficient_by_axis_microvolt_per_K": {"best conducting": {"300 K": -43, "600 K": -74, "900 K": -81}, "second": {"300 K": -15, "600 K": -72, "900 K": -87}, "third": {"300 K": 72, "600 K": 116, "900 K": 129}}, "undoped_conductivity_over_relaxation_time_1e18_per_ohm_m_s": {"300 K": 4.2, "600 K": 9.8, "900 K": 17}, "undoped_conductivity_over_relaxation_time_by_axis_1e18_per_ohm_m_s": {"best conducting": {"300 K": 7.6, "600 K": 17, "900 K": 28}, "second": {"300 K": 3.9, "600 K": 11, "900 K": 20}, "third": {"300 K": 0.98, "600 K": 1.8, "900 K": 2.9}}, "undoped_carriers_of_each_sign_per_cm3": {"300 K": 2.9e+19, "600 K": 7.8e+19, "900 K": 1.5e+20}, "fermi_level_above_the_conduction_band_bottom_eV": {"300 K": [0.11, 0.11, 0.19, 0.56], "600 K": [0.15, 0.15, 0.2, 0.55], "900 K": [0.19, 0.19, 0.22, 0.54]}, "conductivity_mass_in_electron_masses": {"300 K": [0.25, 0.25, 0.27, 0.43], "600 K": [0.28, 0.28, 0.29, 0.43], "900 K": [0.31, 0.31, 0.32, 0.44]}, "seebeck_mass_in_electron_masses": {"300 K": [0.43, 0.44, 0.6, 0.63], "600 K": [0.57, 0.57, 0.59, 0.66], "900 K": [0.6, 0.6, 0.6, 0.68]}, "highest_power_factor_over_relaxation_time_1e10_W_per_m_K2_s": {"300 K": 6.7, "600 K": 15, "900 K": 24}, "doping_at_that_power_factor_per_cm3": {"300 K": 1e+20, "600 K": 2e+20, "900 K": 4e+20}, "seebeck_coefficient_at_that_power_factor_microvolt_per_K": {"300 K": -72, "600 K": -86, "900 K": -82}, "overlap_of_these_bands_eV": 0.07}, "ground_state": {"method": "r²SCAN+rVV10", "program": "dft", "energy_above_hull_meV_per_atom": 87, "magnetic_order": "none"}, "notes_on_the_results": {"notes": ["The undoped crystal's own electrons and holes change the coefficient by 10 μV/K or more up to 10¹⁹ per cm³ at 300 K, up to 10²⁰ at 600 K and up to 10²⁰ at 900 K, and the second set's often at heavier doping and lower temperature too. Those values hang on the overlap, and on giving electrons and holes the same relaxation time. r²SCAN can close a real gap. HSE06 gives these bands a gap of 0.07 eV.", "The bands have an overlap of 0.07 eV, against a gap of 0.32 eV without spin–orbit coupling. A narrow gap or an overlap can change much with the method, and these results with it.", "Within 0.3 eV of their bottom, the conduction bands have minima at the zone-boundary point k = (1, 0, 0) (one valley) and at the zone-boundary point k = (0.5, 0.5, 0) (2 valleys, 0.18 eV higher). Here k is in the reciprocal axes of the conventional cell. Valleys with a barrier of under 15 meV between them count as one. Where two bands cross, the interpolation can make the crossing look like a valley.", "The sums count the calculated bands' states within 1.2 eV of the band edges, with BoltzTraP2's limit on the Fermi function's argument (fd._FD_XMAX) set to 60. For the second set, our script finds the mean squared velocity at each energy in bins of 0.005 meV, on up to eight randomly shifted k-meshes.", "BoltzTraP2 interpolated the bands from 1,317 k-points that symmetry leaves distinct, and misses further points near the edges by about 1 meV. The crystal's lattice planes lie up to 8.8 Å apart, so each k-point near a band edge was put on a line of 12 across the zone, at right angles to those planes. As a check, the sums were repeated with lines of half as many, and with a Fourier series that is smoother from one line to the next, and on a coarser mesh of the interpolated bands, each time with other random shifts. That changes the given tables of Seebeck coefficients and conductivities by 1% or less, with a coefficient's size taken as at least 86 μV/K and at most 500.", "The undoped values hang on the overlap, and the coefficient above all on the assumption that electrons and holes have the same relaxation time.", "The highest power factor is sought among the dopings of 10¹⁷ to 10²¹ per cm³ that give the coefficient the carriers' own sign, and leave the Fermi level within 0.5 eV of the overlap. At 300, 600 and 900 K its coefficient is under 100 μV/K in size, so the carriers' own conduction of heat would leave a poor thermoelectric."]}, "run_times": {"this_property": ["r²SCAN single point, 2 runs (10 atoms): 11 s (36 k-points) and 20 s (135 k-points) on 4 vCPUs (AMD EPYC).", "r²SCAN single point with band energies, 2 runs (10 atoms, 96 k-points): 12 s (bands at 48 k-points) and 16 s (bands at 158 k-points) on 16 vCPUs (AMD EPYC).", "r²SCAN single point with band energies, 2 runs (10 atoms, 96 k-points): 22 s (bands at 15 k-points) and 24 s (bands at 30 k-points) on 4 vCPUs (AMD EPYC).", "r²SCAN+SOC single point with band energies, 5 runs (10 atoms, 80 k-points): from 48 s (bands at 36 k-points) to 2.7 min (bands at 134 k-points) on 16 vCPUs (Intel Xeon), summing to 7.2 min.", "r²SCAN+SOC single point with band energies, 4 runs (10 atoms, 80 k-points): from 68 s (bands at 197 k-points) to 3.4 min (bands at 196 k-points) on 16 vCPUs (Intel Xeon), summing to 8.7 min.", "BoltzTraP2, band interpolation and Boltzmann transport, 4 runs (10 atoms, 8 bands): from 29 s to 74 s (both of those: 1,317 irreducible k-points) on 4 vCPUs (AMD EPYC), summing to 3.5 min.", "BoltzTraP2, band interpolation and search for valleys (10 atoms, 8 bands, 537 irreducible k-points): 20 s on 4 vCPUs (AMD EPYC).", "Together these used 4.7 vCPU-hours."]}}